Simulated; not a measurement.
{"formula": "Ca2Ir3AuGa4", "space_group": "P-4m2", "property": "optical response and colour of a metal", "method": {"name": "r²SCAN", "program": "dft", "known_error": "In our tests on 21 metals, its reflectance near 633 nm missed the measured one by 4 percentage points in the median, but by 19 to 28 in copper, TiN and AuAl₂, and in an earlier test by 38 in VN."}, "notes": ["The spectrum is that of independent particles, without local fields or spin–orbit coupling. The free electrons' damping isn't calculated, but taken as 0.1 eV. The transitions between bands are smeared by 0.1 eV, and their lifetimes, which would smooth peaks and dips, are left out.", "A reflectance is a flat surface's at normal incidence, and the colour is that of its mirror reflection in daylight. They and ε are means over polarisations. The film is free-standing and has that mean ε, and the sunlight is AM1.5G. The sphere is far smaller than the wavelength, and a value for a range is a mean over photon energy.", "The lowest plasmon is taken as the first energy at which ε₁ rises through zero with an ε₂ under 2, or under 5 if that zero is sharp. The strongest peak of energy loss can lie far higher. Over 8 eV ε₁ often grazes zero, so the plasmon can be many eV wide, and another zero could have counted. Its energy hasn't been tested against measurement."], "structure": {"cell": {"a": 4.151, "c": 10.687}, "sites": [["Ca", "2g", 0, 0.5, 0.2571], ["Ir", "1a", 0, 0, 0], ["Ir", "2g", 0, 0.5, 0.6326], ["Au", "1b", 0.5, 0.5, 0], ["Ga", "1c", 0.5, 0.5, 0.5], ["Ga", "1d", 0, 0, 0.5], ["Ga", "2g", 0, 0.5, 0.8619]], "relaxed_in": "r²SCAN", "starting_structure": "a calculated one from the Alexandria database"}, "values": {"unscreened_plasma_energy_of_free_electrons_eV": 4.02, "least_unscreened_plasma_energy_over_polarisations_eV": 3.52, "polarisation_of_plasmon_and_onset": "across c", "lowest_plasmon_eV": 14.36, "interband_onset_eV": null, "reflectance_percent": {"450 nm": 54, "550 nm": 61, "633 nm": 63, "650 nm": 63}, "permittivity_at_633_nm": {"ε1": -8.4, "ε2": 21}, "interband_ε2": {"0.5 eV": 73, "0.75 eV": 75, "1 eV": 48, "1.25 eV": 31, "1.5 eV": 24, "2 eV": 20, "3 eV": 10, "5 eV": 5.2}, "plasmonic_quality_−ε1/ε2_at_633_nm": 0.41, "colour_CIELAB": {"L*": 82, "a*": 0, "b*": 6, "C*": 6}, "sunlight_absorbed_by_an_opaque_piece_percent": 36, "daylight_through_a_10_nm_film_percent": 26, "width_of_hyperbolic_range_eV": 0.0, "absorption_of_a_small_sphere_in_water_um2_per_um3": {"400 to 700 nm": 19, "700 to 1350 nm": 4.6}, "mean_interband_ε2_from_800_to_2500_nm": 50}, "ground_state": {"method": "r²SCAN", "program": "dft", "energy_above_hull_meV_per_atom": 29, "magnetic_order": "none"}, "notes_on_the_results": {"notes": ["The free electrons' plasma energy is 4.02 eV (4.3 across c and 3.5 along c). The plasmon is given for light polarised across c, where the crystal conducts best. That polarisation's ε₁ first rises through zero at 4.63 eV, but with an ε₂ of 4.8 that is too damped to count as a plasmon. With such a loss a zero counts only if its width is under a fifth of its energy, and this one's width is 3.90 eV. The lowest zero that is sharp, or has little loss, is the plasmon at 14.36 eV.", "Up to 8 eV, the mean ε₂ of the transitions between bands has a local peak of 78 at 0.6 eV. For light polarised across c, the ε₂ of the transitions between bands is already over 1 at 0.3 eV, the lowest energy that is looked at, so no onset is given. A clear window, in which it stays under 1 just above the plasmon, is looked for only where the plasmon lies under 5 eV.", "At 633 nm, depending on the polarisation, it reflects 64% across c and 60% along c, a contrast of 4 points.", "The absorption of a small sphere of it in water has no strong, clear peak between 0.5 and 5 eV, but rises to 66 μm² per μm³ by 5 eV. The sphere's plasmon needs ε₁ near −3.5 and a small ε₂.", "From 4.63 eV to 5.57 eV, ε₁ is negative for one polarisation and positive for another, and that is the widest of several such stretches. But to count as hyperbolic it has to be larger in size than ε₂ in both, and no such range is 0.05 eV wide. Within that stretch it comes nearest at 5.08 eV, where ε is 0.67 + 5.2i across c and −0.88 + 5.5i along c."]}, "run_times": {"this_property": ["r²SCAN single point with independent-particle optics (10 atoms, 324 k-points, 162-point k-mesh for the optics, 154 bands, k·p interpolation between the k-points): 2.3 min on 4 vCPUs (AMD EPYC)."]}}